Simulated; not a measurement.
{"formula": "CeSb2", "space_group": "Cmce", "property": "magnetic ground state among collinear orders", "method": {"name": "r²SCAN+rVV10", "program": "dft", "known_error": "On compounds of Ce, Yb and the actinides in our tests, it told rightly whether a magnet has a net moment or is an antiferromagnet in 29 of 41, and gave moments to 30 of 43 that have no magnetic order."}, "notes": ["The moments are spins alone, and a site's is that within a sphere whose radius is about 0.4 of its atom's shortest bond.", "The values with spin–orbit coupling rest on a further run, with no atom moved and the spins started along c. All the others leave it out. A small change in Ce's spin doesn't show that the coupling matters little.", "The polarisation is averaged over about 0.1 eV.", "r²SCAN leaves the 4f electron of trivalent Ce at the Fermi level, which can make an insulator a metal. A partly filled 4f shell has several states in r²SCAN, and a calculation can end in one that is up to 0.1 eV per atom above the lowest.", "r²SCAN+rVV10 can give a metal moments that are too large, or that the real one lacks, and can choose the wrong order.", "The moment on Ce is the spin alone, without the orbital moment, which opposes the spin and is usually larger."], "caution": "Some of these results are doubtful; see the notes after them.", "values": {"magnetic_order": "ferromagnetic", "kind_of_order_is_decided_in_this_method": false, "net_moment_μB_per_formula_unit": 0.86, "magnetisation_T": 0.11, "site_moments_μB": {"Ce": 0.88}, "spin_polarisation_at_fermi_level_percent": 66, "with_spin_orbit": {"sizes_of_spin_moments_μB": {"Ce": 0.82}, "net_spin_moment_μB_per_formula_unit": 0.76}, "without_it_on_the_same_k_points": {"sizes_of_spin_moments_μB": {"Ce": 0.84}, "net_spin_moment_μB_per_formula_unit": 0.79}, "list_of_orders": [{"order": "spins opposed in all of the Ce–Ce pairs at 4.34 Å, none at 4.39 Å and none at 5.94 Å", "energy_meV_per_magnetic_atom": -9.8}, {"order": "spins opposed in none of the Ce–Ce pairs at 4.34 Å, half at 4.39 Å and half at 5.94 Å", "energy_meV_per_magnetic_atom": -9.7}, {"order": "spins opposed in all of the Ce–Ce pairs at 4.34 Å, none at 4.39 Å and all at 5.94 Å", "energy_meV_per_magnetic_atom": -8.2}, {"order": "spins opposed in all of the Ce–Ce pairs at 4.34 Å, half at 4.39 Å and half at 5.94 Å", "energy_meV_per_magnetic_atom": -6.7}, {"order": "parallel spins", "energy_meV_per_magnetic_atom": 0}]}, "structure": {"cell": {"a": 6.28, "b": 6.157, "c": 18.177}, "sites": [["Ce", "8f", 0, 0.1376, 0.1103], ["Sb", "8e", 0.25, 0.3746, 0.25], ["Sb", "8f", 0, 0.133, 0.4362]], "relaxed_in": "r²SCAN+rVV10", "starting_structure": "a calculated one from the Materials Project"}, "measured": ["The measured magnetic order is antiferromagnetic, down to 2 K, by neutron diffraction, on a single crystal (Liu et al., arXiv:1902.08000, 2019).", "A real order can be non-collinear, or repeat over a longer distance than any of the few arrangements that are calculated."], "ground_state": {"method": "r²SCAN+rVV10", "program": "dft", "energy_above_hull_meV_per_atom": 0}, "notes_on_the_results": {"notes": ["By their coarse meshes of k-points, the list's energies can be several meV off.", "Only estimates put some other structures of this formula higher, so one may still be lower. They rest partly on a stored DFT result in the DFT code's r²SCAN, shifted by a fit to the scale of the DFT code's r²SCAN+rVV10, and partly on structures that a learned potential relaxed, and DFT didn't.", "The magnetic order is undecided, since the lowest states are too close to rank with confidence. One of them has opposed spins and no net moment, and the values are for another.", "This is the lowest state found from 12 collinear starts. The list's distances and energies, per Ce, are from rougher runs with fewer k-points, on the structure to which parallel spins first relaxed. With the two compared states relaxed and with the full k-points, the best other state (spins opposed in none of the pairs at 4.34 Å, half at 4.39 Å and half at 5.94 Å) lies 2.9 meV per Ce higher. The list leaves out further states, from −3.6 up.", "Parallel spins gain 13.7 meV per Ce by a distortion that changes the crystal's symmetry, to which an opposed order led, and the comparison allows for that. Much of that gain may come from another filling of the f orbitals, and not from the atoms' moves.", "A distortion to a lower symmetry shifts atoms by up to 0.01 Å, which is averaged out in the structure that is given."]}}